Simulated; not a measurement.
{"formula": "Cr2V2OF6", "space_group": "Fd-3m", "property": "band gap and magnetic moments under pressure", "method": {"name": "r²SCAN+U (U = 1 eV on Cr and 1 eV on V), from cells of slightly less and more volume with the shape and atoms relaxed, at 0 K", "program": "dft", "known_error": "In our tests of r²SCAN on nine mostly stiff crystals without moments, the gap's dE/d ln V was on average 1.0 eV from the measured one and its dE/dP 7 meV per GPa, though a soft crystal's error per GPa can be many times that, and those tests say nothing of a magnet's slopes."}, "notes": ["The remaining notes are on the crystal's structure and ground state.", "In our tests on five chlorides and bromides, the gap in r²SCAN with a U was up to 1.5 eV too narrow. We have tested no fluoride, whose gap may be several eV too narrow.", "r²SCAN+U can choose the wrong magnetic order, or give one to a crystal that really has none."], "caution": "Some of these results are doubtful; see the notes after them.", "values": {"gap_slope_with_pressure_meV_per_GPa": 29.1, "gap_slope_with_log_volume_eV": -3.26, "least_direct_gap_slope_with_log_volume_eV": -3.2, "log_moment_slope_with_log_volume": 0.09, "hydrostatic_bulk_modulus_GPa": 112}, "structure": {"origin_choice": 2, "cell": {"a": 10.138}, "sites": [["Cr", "16c", 0, 0, 0], ["V", "16d", 0.5, 0.5, 0.5], ["O", "8a", 0.125, 0.125, 0.125], ["F", "48f", 0.406, 0.125, 0.125]], "relaxed_in": "r²SCAN+U (U = 1 eV on Cr and 1 eV on V)", "starting_structure": "a calculated one from the Open Quantum Materials Database"}, "ground_state": {"method": "r²SCAN+U", "program": "dft", "energy_above_hull_meV_per_atom": 169, "band_gap_eV": 0.89, "magnetic_order": "ferrimagnetic"}, "notes_on_the_results": {"notes": ["With 2% less and more volume (steps of 0.02 in ln V), and the shape and atoms relaxed, in the same magnetic order, the pressure changes by +2.34 and −2.13 GPa, which is a bulk modulus of 112 GPa.", "The r²SCAN+U gap changes by +65 meV when squeezed and by −65 meV when stretched, so dE/d ln V is −3.26 eV and dE/dP is 29.1 meV per GPa.", "The least direct gap changes by +64 meV when squeezed and by −64 meV when stretched, so its dE/d ln V is −3.20 eV and its dE/dP is 28.6 meV per GPa.", "The integral of the spin density's size, which is 1.28 μB per atom, changes by −0.17% when squeezed and by +0.17% when stretched, so d ln m/d ln V is 0.09. The net moment doesn't change.", "Its elastic constants didn't settle whether the structure is mechanically stable, and these results are for it with its symmetry kept.", "The remaining notes are on the crystal's structure and ground state.", "The lowest calculated mixture of competing phases rests on the fitted energy of Cr, with which that metal's compounds are usually off by 0.1 eV for each of its atoms, and seldom by over 0.3. Alloys and other metal-rich compounds of Cr are left out in r²SCAN+U, and one of them might lower the mixture.", "In its magnetic order, a distortion strains the crystal by up to 0.5% and shifts atoms by up to 0.01 Å, which is averaged out in the structure that is given."]}, "run_times": {"this_property": ["r²SCAN+U relaxation in a fixed cell, 5 runs (22 atoms, 196 k-points, spin-polarised): from 16 s (1 step) to 55 s (4 steps) on 16 vCPUs, summing to 3.0 min.", "r²SCAN+U single point with band energies, 3 runs (22 atoms, 196 k-points, bands at 14 k-points, spin-polarised): 19 to 24 s each on 16 vCPUs (Intel Xeon), summing to 64 s.", "Together these used 66 vCPU-minutes."]}}